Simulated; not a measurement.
{"formula": "CuNiCr2O8", "space_group": "C2/m", "property": "orbital make-up of the electronic states", "method": {"name": "r²SCAN+U (U = 3 eV on Cu, 2.4 eV on Ni and 1 eV on Cr), with Löwdin's projections of the states", "program": "our DFT code", "known_error": "In our tests on eleven compounds of Cr to Ni, VASP's U, which acts on other orbitals than our DFT code's, gave the d states 1 to 9 points more of the valence edge, in one made the lowest empty state another band's, and moved the d states' centre up by up to 0.4 eV and the anion's p down by up to 0.6 in the five where those were compared, while another choice of orbitals often changes a share by 10 to 60% of itself."}, "notes": ["Our DFT code projects the states on free atoms' orbitals, made orthogonal by Löwdin's method, and our own script averages over energy, so counts and shares are approximate.", "A shell's centre is the mean energy of the middle 80% of its filled states, over all its element's atoms, and its marks are the means around their 10% and 90% points. Its count includes its share of the bonds, so a formally empty shell has one too.", "What a shell has below the lowest energy that is counted, as in the 2s bands of N, O and F, is left out, so its count can be short.", "Energies are from the valence-band top, and states are counted down to −12 eV. A shell may have gaps between its marks, so its centre is a mean and needn't be a level. Weight in a distant band can pull a mark far out, and the centre too.", "The U lowers the filled states of the shell that it acts on and raises the empty ones, so these figures depend on its size.", "The shares of the highest filled and the lowest empty state are means over any states that are degenerate with them. Those within 0.3 eV can differ, since a flatter band nearby can outweigh that state.", "The rest of the states lies in shells that aren't named, such as most elements' outer s, or in no orbital, as between the atoms. Most metals' empty p shells aren't projected on, so their neighbours' counts and shares take in part of that weight.", "The remaining notes are on the crystal's structure and ground state.", "In our tests on ten oxides and oxychlorides of divalent Cu, the gap in r²SCAN with a U missed measured ones by 0.4 eV on average, and was from 1.0 too narrow to 0.4 too wide.", "r²SCAN+U can choose the wrong magnetic order, or give one to a crystal that really has none.", "Where Cu is beyond divalent, the gap and the moments can be false: r²SCAN with a U gave both to LaCuO₃, whose films are paramagnetic metals (Wang et al., arXiv:2504.07369, 2025)."], "caution": "The crystal's structure or ground state is in some doubt; see the notes after the results.", "structure": {"cell": {"a": 8.132, "b": 5.486, "c": 6.332, "beta": 92.02}, "sites": [["Cu", "2a", 0, 0, 0], ["Ni", "2c", 0, 0, 0.5], ["Cr", "4i", 0.3538, 0, 0.2572], ["O", "4i", 0.2334, 0, 0.0459], ["O", "4i", 0.2436, 0, 0.4628], ["O", "8j", 0.0286, 0.2491, 0.7404]], "relaxed_in": "r²SCAN+U (U = 3 eV on Cu, 2.4 eV on Ni and 1 eV on Cr)", "starting_structure": "a calculated one, made by putting other elements into a structure from the Materials Project or the Crystallography Open Database and relaxing it with the learned potential PET-OMat"}, "values": {"filled_shells": {"Cu 3d": {"electrons_per_atom": 9.1, "centre_eV": -3.62, "lower_mark_eV": -5.6, "upper_mark_eV": -1.4}, "Ni 3d": {"electrons_per_atom": 8.1, "centre_eV": -2.78, "lower_mark_eV": -5.5, "upper_mark_eV": -1.0}, "Cr 3d": {"electrons_per_atom": 3.9, "centre_eV": -4.29, "lower_mark_eV": -5.7, "upper_mark_eV": -2.3}, "O 2p": {"electrons_per_atom": 4.7, "centre_eV": -3.05, "lower_mark_eV": -5.4, "upper_mark_eV": -0.9}}, "shares_within_0.3_eV_of_the_valence_band_top_percent": {"O 2p": 67, "Cu 3d": 20, "Ni 3d": 8, "Cr 3d": 3, "the rest": 1}, "shares_within_0.3_eV_of_the_conduction_band_bottom_percent": {"Cu 3d": 48, "O 2p": 23, "Cr 3d": 22, "Ni 3d": 1, "the rest": 6}, "shares_of_the_highest_filled_state_percent": {"O 2p": 72, "Cu 3d": 15, "Ni 3d": 9, "Cr 3d": 3, "the rest": 1}, "shares_of_the_lowest_empty_state_percent": {"Cu 3d": 48, "Cr 3d": 25, "O 2p": 21, "Ni 3d": 1, "the rest": 6}}, "ground_state": {"method": "r²SCAN+U", "program": "our DFT code", "energy_above_hull_meV_per_atom": 6, "magnetic_order": "antiferromagnetic"}, "notes_on_the_results": {"notes": ["The remaining notes are on the crystal's structure and ground state.", "The electrons with a U may settle in several states, and this is the lowest that a search found in this cell."]}, "run_times": {"this_property": ["Our DFT code, r²SCAN+U single point with density of states (24 atoms, 60 k-points, 630-point k-mesh for the density of states, spin-polarised): 82 s on 16 vCPUs (AMD EPYC)."]}}